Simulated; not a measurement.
{"formula": "Pt2RhGa", "space_group": "Fmmm", "property": "electric field gradients and quadrupole couplings", "method": {"name": "r²SCAN", "program": "dft", "known_error": "These runs use's own PAW data, which differ from the ground state's."}, "notes": ["The gradients are for atoms at rest. Vzz is the tensor's principal value of largest size. A coupling is the size of eQVzz/h, for the isotope's tabulated quadrupole moment Q (Stone, IAEA, INDC(NDS)-0833, 2021). A site's number counts its element's sites in the structure's order.", "Spin–orbit coupling is left out, which can move the gradients at and beside Pt. In our tests it moved some heavy elements' by next to nothing, and Bi's in Bi₂Se₃ by over half."], "caution": "Some of these results are doubtful; see the notes after them.", "structure": {"cell": {"a": 7.436, "b": 7.748, "c": 8.111}, "sites": [["Pt", "8f", 0.25, 0.25, 0.25], ["Pt", "8h", 0, 0.1982, 0], ["Rh", "8g", 0.3088, 0, 0], ["Ga", "8i", 0, 0, 0.2473]], "relaxed_in": "r²SCAN", "starting_structure": "a calculated one from the Alexandria database"}, "values": {"sites": {"Pt1": {"Vzz_1e21_V_per_m2": -11.3, "asymmetry": 0.11, "Vzz_axis": "along c"}, "Pt2": {"Vzz_1e21_V_per_m2": -5.15, "asymmetry": 0.32, "Vzz_axis": "along a"}, "Rh": {"Vzz_1e21_V_per_m2": -3.56, "asymmetry": 0.27}, "Ga": {"Vzz_1e21_V_per_m2": -5.21, "asymmetry": 0.07, "isotope": "69Ga", "quadrupole_coupling_size_MHz": 21.6, "highest_NQR_line_MHz": 10.8}}}, "ground_state": {"method": "r²SCAN", "program": "dft", "energy_above_hull_meV_per_atom": 4, "magnetic_order": "none"}, "notes_on_the_results": {"notes": ["By Löwdin's projections in the DFT code, Pt1's d orbitals hold 8.96 electrons, and dxy + dx²−y² − (dxz + dyz)/2 − dz² is +0.04, with z along the axis of Vzz; Pt2's d orbitals hold 8.92 electrons, and dxy + dx²−y² − (dxz + dyz)/2 − dz² is +0.01, with z along the axis of Vzz. These counts move charge from anions to cations, so they compare only between sites with like neighbours, and to about 0.03 electron. A positive imbalance makes Vzz more positive, but uneven p orbitals, which aren't counted, often outweigh it.", "The gradient at Pt1 and Pt2 is what is left of large parts that cancel.", "At Rh and Ga, a coarser mesh of k-points may change the gradient by up to a quarter, or by 0.04 × 10²¹ V/m² where it is small.", "We haven't compared a gradient at Pt1 and Pt2 with measurement, so the known error doesn't cover it."]}, "run_times": {"this_property": ["r²SCAN single point with electric field gradients (8 atoms, 15×15×15 k-mesh): 99 s on 4 vCPUs (Intel Xeon).", "r²SCAN single point with electric field gradients on a coarser k-mesh as a check (8 atoms, 12×12×12 k-mesh): 63 s on 4 vCPUs (Intel Xeon).", "r²SCAN single point (8 atoms, 9×9×9 k-mesh): 30 s on 4 vCPUs (AMD EPYC).", "Together these used 13 vCPU-minutes."]}}